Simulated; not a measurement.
{"material": "amorphous Si₇₅Ba₂₅ oxynitride with 51% N", "nominal_atomic_percent": {"Ba": 10.44, "N": 29.7, "O": 28.54, "Si": 31.32}, "how_its_cells_were_made": "The learned potential PET-MAD-S 1.6 cooled 6 melts of about 101 atoms (starting temperature 3600 to 4300 K) at 78 to 95 K/ps, with its pressure corrected to DFT's, to 45% of their starting temperature, and then to 300 K in a few ps. VASP, in r²SCAN+rVV10 without spin, then relaxed each glass's atoms and volume at 0 K. Springs kept the hot anions from pairing. So fast a quench leaves more disorder than a real glass has, and the composition may really crystallise or unmix.", "cell": "Number 4 of 6. One cell's values scatter about the glass's.", "atoms_in_the_cell": {"Ba": 11, "N": 30, "O": 30, "Si": 32}, "structure": {"method": "A learned potential's quench, last relaxed in r²SCAN+rVV10 by our DFT code.", "cubic_cell_side_angstrom": 11.49, "positions_angstrom": {"Ba": [[8.15, 0.06, 6.08], [2.28, 0.98, 6.12], [10.95, 4.9, 6.51], [4.04, 8.64, 6.84], [8.45, 10.08, 0.7], [0.49, 9.5, 0.78], [10.43, 6.07, 11.45], [5.28, 11.41, 2.51], [6.17, 4.48, 5.7], [3.33, 4.91, 0.73], [5.2, 1.66, 9.24]], "N": [[5.72, 4.86, 2.71], [8.12, 5.79, 7.37], [2.52, 7.82, 0.33], [10.39, 10.59, 5.43], [11.4, 8.27, 6.97], [1.51, 4.26, 10.22], [9.96, 2.68, 1.79], [5.41, 4.97, 10.58], [2.77, 9.32, 2.82], [0.21, 8.37, 3.98], [3.26, 6.41, 9.46], [3.12, 3.97, 5.6], [11.12, 10.96, 7.97], [1.78, 8.77, 9.11], [4.02, 9.26, 9.88], [0.33, 1.77, 9.29], [10.51, 8.64, 9.68], [4.61, 4.39, 7.94], [1.62, 9.65, 5.66], [0.6, 1.54, 0.38], [8.15, 5.77, 10.35], [1.98, 6.71, 5.69], [7.48, 3.48, 9.29], [8.09, 3.62, 3.65], [1.23, 2.44, 2.86], [9.51, 2.23, 10.77], [7.5, 3.69, 0.77], [0.85, 11.27, 3.44], [10.52, 11.12, 10.77], [9.74, 1.33, 4.15]], "O": [[6.45, 7.42, 3.4], [9.97, 7.94, 1.83], [9.83, 4.17, 8.75], [6.76, 9.86, 4.47], [2.78, 0.65, 1.48], [2.64, 2.64, 8.12], [0.47, 6.51, 9.12], [4.85, 9.2, 0.98], [8.84, 8.13, 4.29], [0.06, 2.04, 6.6], [5.68, 6.81, 8.26], [9.97, 10.23, 2.9], [3.38, 0.93, 3.88], [0.49, 4.33, 1.57], [3.12, 11.17, 8.14], [7.63, 8.52, 8.1], [8.61, 10.61, 9.09], [2.86, 2.03, 10.58], [4.19, 6.99, 2.14], [2.01, 5.16, 3.5], [10.89, 4.01, 3.99], [9.4, 1.66, 8.1], [6.22, 10.83, 8.04], [5.1, 11.47, 11.23], [1.83, 4.96, 7.67], [6.61, 9.47, 10.39], [7.79, 0.99, 1.18], [4.35, 6.2, 4.59], [2.07, 11.03, 10.67], [6.7, 7.56, 5.92]], "Si": [[2.93, 7.94, 10.2], [7.14, 4.12, 2.39], [10.91, 1.22, 10.66], [7.18, 9.87, 8.88], [7.23, 8.33, 4.53], [5.23, 6.37, 3.19], [1.73, 2.77, 9.52], [0.86, 4.07, 3.2], [10.61, 11.4, 3.99], [7.02, 4.55, 10.76], [4.83, 5.59, 9.11], [10.11, 8.58, 3.32], [5.12, 9.9, 10.98], [0.13, 2.67, 1.51], [3.14, 4.03, 7.26], [2.68, 10.24, 9.33], [8.62, 2.29, 0.77], [8.37, 5.06, 8.85], [0.23, 8.1, 8.69], [2.84, 5.5, 4.93], [11.03, 1.24, 7.85], [9.03, 2.77, 9.25], [9.61, 2.83, 3.49], [2.06, 0.95, 2.98], [11.41, 9.98, 6.54], [10.22, 10.26, 9.37], [1.5, 9.68, 3.87], [3.48, 8.39, 1.62], [0.95, 7.97, 5.57], [1.79, 5.53, 9.19], [7.12, 7.13, 7.48], [2.16, 0.92, 0.02]]}}, "density": {"method": "The volume that VASP's r²SCAN+rVV10 gave after the learned potential's quench.", "known_error": "It was 4% from the measured density (root mean square) in 45 oxide glasses and dense films.", "g_per_cm3": 3.62}, "thermal_conductivity": {"method": "Calculated by the harmonic theory of Allen and Feldman, in r²SCAN+rVV10 without spin, by our plane-wave PAW DFT code. That relaxed the cell's atoms again at its volume, to 0.003 eV/Å, and found its force constants by perturbation theory, at 500 eV and Γ. They were interpolated to 4×4×4 wavevectors, with the long-ranged forces of the Born charges. A mode's diffusivity sums its couplings to the others by the heat flux, and we gave that sum's delta function a Gaussian's standard deviation of 1.4 meV, which is four spacings of the lower half of the modes. The modes have Bose–Einstein statistics, and the structure is frozen at every temperature. Anharmonicity, the long free paths of sound waves, any electrons' heat and a film's interfaces are left out.", "known_error": "It usually reads low, and it failed its check on films. For about 55 bulk oxide glasses at room temperature, it gave a median 0.8 of the measured value, and 0.65 to 1.1 for eight in ten. About a quarter of those were measured as diffusivities, which we multiplied by our own heat capacities. For 19 oxide and nitride films the median was 0.8 too, but that range was 0.5 to 1.6, and it predicted the changes between one laboratory's films no better than assuming none. In–Zn and In–Ga–Zn oxides read 0.45 to 0.75, and no oxide of Hf or Zr could be checked. Other temperatures are nearly unchecked, and the cold values can be much lower still, as Si₃N₄'s was at 100 K.", "at_300_k_w_per_m_k": 0.714, "along_x_y_and_z_at_300_k_w_per_m_k": [0.719, 0.739, 0.684], "by_temperature_w_per_m_k": {"100 K": 0.319, "150 K": 0.466, "200 K": 0.575, "250 K": 0.654, "300 K": 0.714, "400 K": 0.794, "500 K": 0.843, "600 K": 0.874}}, "dielectric_response": {"method": "Perturbation theory in r²SCAN+rVV10 by our DFT code, on a shifted 2×2×2 mesh, with the ions' part from the harmonic modes at Γ. One soft mode can dominate that part in a cell.", "known_error": "These weren't themselves checked against measurements. In 356 oxide cells both constants were a median 2% above those of a method in VASP, whose static constant erred by about 25% against measured oxides. That one was 1.6 to 1.8 times too high for five of nine films with much La or Zr, and only 0.4 to 0.6 of the four highest measured constants, those of Nb₂O₅, SrTa₂O₆, LaLuO₃ and a bismuth borate.", "electronic_dielectric_constant": 3.25, "static_dielectric_constant": 10.0, "mean_born_charges_e": {"Ba": 2.68, "N": -2.28, "O": -1.95, "Si": 3.05}}, "run_times": ["r²SCAN+rVV10 relaxation, perturbation theory with a field and Allen–Feldman sums in our DFT code (103 atoms): 535 s on 16 vCPUs (AMD EPYC)."]}